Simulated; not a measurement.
{"formula": "BiSb7Te12", "space_group": "C2/m", "property": "point defect", "of": {"defect": "interstitial H"}, "method": {"name": "DD-RSH-CAM supercell at one k-point, with the atoms held where r²SCAN+rVV10 left them after a search in PBEsol, and corrected for its size", "program": "VASP 6.6.1, with our DFT code for the band gap and the permittivities, and pydefect 0.10.1 for the correction", "known_error": "Hydrogen's levels were 0.13 eV from measured ones on average in eight semiconductors."}, "notes": ["Those differ slightly, which adds to the error of any difference between the runs, and can by itself fail a check.", "Only its likeliest places were calculated, so a lower one may have been missed. Only the nearest neighbours are listed, so longer bonds may be left out.", "The remaining notes are on the crystal's structure and ground state.", "The ground state's band edges weren't searched for again with spin–orbit coupling, so its gap with that may be too wide. The ground state's two gaps alone don't show whether spin–orbit coupling has inverted the bands.", "Without spin–orbit coupling, the gap in r²SCAN+rVV10 of a compound of Pb, Bi or Po can be far wider than the real one, as it is in PbTe and Bi₂Te₃.", "With spin–orbit coupling a gap in r²SCAN+rVV10 is usually too narrow, unless the bands are inverted, so it needn't be nearer the real one than the gap without."], "caution": "Some of these results are doubtful; see the notes after them.", "values": {"host_band_gap_eV": 0.33, "stable_charges": [1, -1], "further_charges_may_be_stable": true, "transition_levels": [{"charges": "+1/-1", "above_valence_band_eV": 0.31, "below_conduction_band_eV": 0.02}]}, "structure": {"cell": {"a": 14.898, "b": 17.192, "c": 11.474, "beta": 115.62}, "sites": [["Bi", "4i", 0.1035, 0, 0.8066], ["Sb", "4i", 0.3949, 0, 0.1879], ["Sb", "8j", 0.1004, 0.2498, 0.8055], ["Sb", "8j", 0.146, 0.375, 0.1919], ["Sb", "8j", 0.1477, 0.1257, 0.1908], ["Te", "2a", 0, 0, 0], ["Te", "2b", 0, 0.5, 0], ["Te", "4g", 0, 0.2499, 0], ["Te", "4i", 0.2198, 0, 0.6411], ["Te", "4i", 0.2852, 0, 0.3531], ["Te", "8j", 0.0341, 0.3754, 0.3547], ["Te", "8j", 0.0393, 0.1284, 0.3591], ["Te", "8j", 0.215, 0.2503, 0.6455], ["Te", "8j", 0.2491, 0.3741, -0.0004]], "relaxed_in": "r²SCAN+rVV10", "starting_structure": "an ordered model of a disordered alloy, made by putting other elements into a structure from the Materials Project or the Crystallography Open Database and relaxing it with the learned potential PET-OMat"}, "ground_state": {"method": "r²SCAN+rVV10", "program": "our DFT code", "energy_above_hull_meV_per_atom": 0, "magnetic_order": "none"}, "notes_on_the_results": {"notes": ["Charges from +1 to −1 were calculated, in a supercell of 80 atoms whose images lie 13.7 Å apart. There, at one mean-value k-point, away from Γ, VASP relaxed twelve defect structures with PBEsol, and then, with r²SCAN+rVV10, the best at each charge that the defect held. A relaxation stops, often at its first step in the second functional, once it is predicted to gain under 4 meV more in the first or 8 meV in the second, and that gain is counted. One that runs out of steps may have up to 50 meV left. The size correction (after Kumagai and Oba) uses a static permittivity of 24 to over 200 by axis, from our DFT code's perturbation theory with r²SCAN. That functional gives this crystal a direct gap of only 0.34 eV, so the permittivity is a rough one, from a coarse k-mesh that avoids the points of high symmetry.", "VASP then ran DD-RSH-CAM on two of the defect's structures and on the perfect cell, with the atoms held. Those are the states that were stable in r²SCAN or might become so, and the hybrid hasn't tested any other charge. The valence-band top is the perfect cell's highest level, moved by r²SCAN's step from its k-point to the true top, and the gap of 0.3 eV is DD-RSH-CAM's by our DFT code. These values leave out spin–orbit coupling, which narrows the ground state's gap by 0.14 eV. DD-RSH-CAM's share of exact exchange falls from 100% at short range to 3% at long range, which is the inverse of the crystal's electronic permittivity, and is half way between at 0.4 Å.", "As the Fermi level rises through the gap, the defect's charge goes from +1 to −1. (+1/−1) lies 0.31 eV above the valence-band top and 0.02 eV below the conduction-band bottom. It takes more than one electron at once, but there the charge 0 lies 0.02 eV higher by a hydrogen-like estimate, so near that a negative U isn't shown.", "Counting from the valence-band top, the study from r²SCAN+rVV10's energies, in HSE06's gap of 0.5 eV, has (+1/−1) at 0.34 eV. That puts (+1/−1) 0.14 eV below HSE06's conduction-band bottom.", "At a charge of +1, it has 2 Te at 1.82 to 2.10 Å. At a charge of −1, it has 2 Sb at 1.98 Å.", "The level (+1/−1) lies so near the conduction-band bottom that the charge −1 may not be stable."]}, "run_times": {"this_property": ["Our DFT code, r²SCAN DFPT permittivity and Born charges with their ground state (40 atoms, 36 k-points, further k-points of its own for the field's response): 40 min on 16 vCPUs (AMD EPYC).", "Our DFT code, RPA@r²SCAN dielectric matrix at one q-point with its ground state (40 atoms, 1 k-point, 5,527 empty bands, 100 eV screening cutoff): 25 min on 16 vCPUs (AMD EPYC).", "Our DFT code, DD-RSH-CAM single point (40 atoms, 4 k-points): 5.2 min on 32 vCPUs (AMD EPYC).", "Our DFT code, DD-RSH-CAM's screened stand-in single point with band energies (40 atoms, 4 k-points, bands at 5 k-points): 15 min on 32 vCPUs (AMD EPYC).", "Our DFT code, r²SCAN single point (40 atoms, 8 k-points): 31 s on 4 vCPUs (Intel Xeon).", "Our DFT code, r²SCAN single point (40 atoms, 36 k-points): 30 s on 16 vCPUs (AMD EPYC).", "Our DFT code, r²SCAN single point with band energies, 4 runs (40 atoms, 3×3×3 k-mesh): from 37 s (bands at 30 k-points) to 77 s (bands at 59 k-points) on 16 vCPUs (AMD EPYC), summing to 3.2 min.", "Our DFT code, r²SCAN single point with band energies (40 atoms, 18 k-points, bands at 4 k-points): 75 s on 4 vCPUs (Intel Xeon 6975P-C).", "Our DFT code, HSE06 single point with band energies (40 atoms, 4 k-points, bands at 5 k-points): 10 min on 32 vCPUs (AMD EPYC).", "Our DFT code, r²SCAN DFPT permittivity and Born charges with their ground state (40 atoms, 9 k-points): 3.4 min on one H100 GPU.", "Our DFT code, r²SCAN DFPT Γ-point phonons with their ground state (40 atoms, 9 k-points): 11 s on one H100 GPU.", "pydefect, finite-size charge corrections, 15 runs: 2 to 4 s each on 4 vCPUs, summing to 41 s.", "Its runs, timed or not, include those on the perfect crystal, and the semilocal search for the defect's structures."]}}